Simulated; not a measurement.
{"formula": "W2Ni5Pt5", "space_group": "C2/m", "property": "Bader charges", "method": {"name": "r²SCAN, with Bader's analysis of the density", "program": "our DFT code", "known_error": "In our tests on over 100 crystals, our DFT code's and VASP's mean charges of an element differed by 0.01 e in the median, and by about 0.3 e at most, in perchlorates, where our DFT code's match a calculation with all the electrons."}, "notes": ["Sites are numbered by element in the order of the structure's list, and are given only where an element's atoms differ by 0.05 e or more.", "A Bader charge is not an oxidation state: in a salt it's usually smaller, and in an alloy it also counts how the atoms share the space.", "Our own script averages the atoms' charges, and gives any maximum of the density on a bond between two like atoms of a non-metal or metalloid to those atoms.", "Electrons between the atoms, as in an electride, count as an atom's unless the density has a maximum there.", "The values leave out spin–orbit coupling."], "values": {"mean_charges_e": {"W": 1.24, "Ni": 0.13, "Pt": -0.62}, "charges_of_unlike_sites_e": {"Ni1": 0.22, "Ni2": 0.12, "Ni3": 0.09, "Pt1": -0.75, "Pt2": -0.58, "Pt3": -0.6}, "mean_basin_volumes_Å3": {"W": 12.6, "Ni": 10.7, "Pt": 16.4}}, "structure": {"cell": {"a": 11.211, "b": 3.73, "c": 8.518, "beta": 115.45}, "sites": [["W", "4i", 0.0861, 0, 0.7511], ["Ni", "2a", 0, 0, 0], ["Ni", "4i", 0.1657, 0, 0.505], ["Ni", "4i", 0.2624, 0, 0.262], ["Pt", "2d", 0, 0.5, 0.5], ["Pt", "4i", 0.3362, 0, 0.001], ["Pt", "4i", 0.4111, 0, 0.7437]], "relaxed_in": "r²SCAN", "starting_structure": "a calculated one from the Alexandria database"}, "ground_state": {"method": "r²SCAN", "program": "our DFT code", "energy_above_hull_meV_per_atom": 59, "magnetic_order": "none"}, "run_times": {"this_property": ["Our DFT code, r²SCAN single point with Bader charges (12 atoms, 600 k-points): 32 s on 16 vCPUs (AMD EPYC)."]}}